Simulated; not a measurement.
{"formula": "Mg2TeS", "space_group": "I-42d", "property": "Seebeck coefficient against doping and temperature", "of": {"carriers": "holes"}, "method": {"name": "Boltzmann equation at a constant relaxation time, on HSE06's bands with spin–orbit coupling, as our own script fitted them to its levels and r²SCAN's", "program": "The DFT code and BoltzTraP2 26.3.1", "known_error": "In our only tests with gaps over 1 eV in r²SCAN, on three oxides and TiCoSb, whose gaps reach 2.2 eV, it fell short of all 14 measured coefficients, typically by a third."}, "notes": ["BoltzTraP2 interpolated the bands from 103 k-points that symmetry leaves distinct, and misses further points near the edges by about 1 meV.", "Each mass is that of one parabolic band with as many holes and the same conductivity or Seebeck coefficient.", "The values without an axis are for grains of all orientations side by side.", "While one sign of carrier conducts, the coefficient depends on how the relaxation time changes with energy, and not on its length. The second set of values has scattering in proportion to the density of states, which in doped crystals missed measurements by more, nearly always falling short, and sometimes had the wrong sign.", "Doping only moves the Fermi level in the static crystal's bands, which is crude at 10²¹ per cm³. Phonon drag and polarons are left out, and whether the crystal can be so doped or so heated isn't calculated.", "The remaining notes are on the crystal's structure and ground state.", "The gap in r²SCAN+rVV10 is typically 20 to 30% too narrow, by our tests.", "With spin–orbit coupling a gap in r²SCAN+rVV10 is usually too narrow, so it needn't be nearer the real one than the gap without."], "caution": "Some of these results are doubtful; see the notes after them.", "structure": {"cell": {"a": 6.052, "c": 11.97}, "sites": [["Mg", "8d", 0.2935, 0.25, 0.125], ["Te", "4a", 0, 0, 0], ["S", "4b", 0, 0, 0.5]], "relaxed_in": "r²SCAN+rVV10", "starting_structure": "a calculated one from the Alexandria database"}, "values": {"net_doping_per_cm3": [1e+18, 1e+19, 1e+20, 1e+21], "seebeck_coefficient_microvolt_per_K": {"300 K": [633, 437, 257, 126], "600 K": [761, 562, 366, 182], "900 K": [804, 605, 408, 213]}, "seebeck_coefficient_with_scattering_by_density_of_states_microvolt_per_K": {"300 K": [497, 301, 123, 47], "600 K": [657, 459, 268, 129], "900 K": [750, 552, 358, 190]}, "seebeck_coefficient_by_axis_microvolt_per_K": {"a": {"300 K": [668, 472, 290, 140], "600 K": [777, 579, 382, 190], "900 K": [814, 616, 418, 221]}, "c": {"300 K": [616, 419, 239, 115], "600 K": [749, 551, 356, 176], "900 K": [795, 597, 399, 206]}}, "conductivity_over_relaxation_time_1e18_per_ohm_m_s": {"300 K": [0.012, 0.12, 1.0, 7.7], "600 K": [0.0076, 0.076, 0.75, 6.7], "900 K": [0.0063, 0.063, 0.63, 5.8]}, "conductivity_over_relaxation_time_by_axis_1e18_per_ohm_m_s": {"a": {"300 K": [0.0058, 0.058, 0.55, 5.0], "600 K": [0.0047, 0.047, 0.47, 4.4], "900 K": [0.0041, 0.041, 0.41, 3.9]}, "c": {"300 K": [0.023, 0.23, 2.0, 13], "600 K": [0.013, 0.13, 1.3, 11], "900 K": [0.011, 0.11, 1.1, 9.6]}}, "fermi_level_below_the_valence_band_top_eV": {"300 K": [-0.12, -0.06, 0.01, 0.09], "600 K": [-0.32, -0.2, -0.08, 0.06], "900 K": [-0.54, -0.36, -0.18, 0.01]}, "conductivity_mass_in_electron_masses": {"300 K": [2.4, 2.4, 2.7, 3.6], "600 K": [3.7, 3.7, 3.8, 4.2], "900 K": [4.5, 4.5, 4.5, 4.8]}, "seebeck_mass_in_electron_masses": {"300 K": [3.0, 3.0, 3.3, 4.8], "600 K": [4.0, 4.0, 4.0, 4.1], "900 K": [3.7, 3.7, 3.7, 3.6]}, "highest_power_factor_over_relaxation_time_1e10_W_per_m_K2_s": {"300 K": 12, "600 K": 22, "900 K": 26}, "doping_at_that_power_factor_per_cm3": {"300 K": 1e+21, "600 K": 1e+21, "900 K": 1e+21}, "seebeck_coefficient_at_that_power_factor_microvolt_per_K": {"300 K": 126, "600 K": 182, "900 K": 213}, "gap_of_these_bands_eV": 3.28}, "ground_state": {"method": "r²SCAN+rVV10", "program": "dft", "energy_above_hull_meV_per_atom": 55, "magnetic_order": "none"}, "notes_on_the_results": {"notes": ["The bands are r²SCAN's, corrected by a fit to HSE06's own levels at 93 k-points. Near the edges the fit misses a point that is left out of it by about 30 meV, on average.", "The bands have a gap of 3.28 eV, against a gap of 3.05 eV in r²SCAN with spin–orbit coupling.", "Within 0.3 eV of their top, the valence bands have maxima at Γ (one valley), at the zone-boundary point k = (0.5, 0.5, 0) (2 valleys, in one spin–orbit branch, 0.21 eV lower), at the zone-boundary point k = (0.5, 0.5, 0) (2 valleys, in one spin–orbit branch, 0.24 eV lower) and at Γ (one valley, 0.26 eV lower). Here k is in the reciprocal axes of the conventional cell. Near the conduction band's bottom the fit misses one of HSE06's own levels by 54 meV. Valleys with a barrier of under 15 meV between them count as one. Where the coupling parts the spins, a valley that is named for a point may lie beside it.", "The highest power factor is sought among the dopings of 10¹⁷ to 10²¹ per cm³ that give the coefficient the carriers' own sign, and leave the Fermi level within 0.5 eV of the gap. At 300, 600 and 900 K it is still rising at one of those limits.", "The remaining notes are on the crystal's structure and ground state.", "Learned potentials relaxed some other structures of this formula and put them higher, and DFT didn't calculate them, so one may still be lower."]}, "run_times": {"this_property": ["r²SCAN single point, 2 runs (8 atoms): 8 s (75 k-points) and 15 s (200 k-points) on 4 vCPUs (Intel Xeon).", "r²SCAN single point with band energies, 2 runs (8 atoms, 75 k-points): 9 s (bands at 10 k-points) and 11 s (bands at 49 k-points) on 4 vCPUs (Intel Xeon 6975P-C).", "r²SCAN+SOC single point with band energies, 3 runs (8 atoms, 75 k-points): from 14 s (bands at 32 k-points) to 18 s (bands at 94 k-points) on 16 vCPUs (AMD EPYC), summing to 47 s.", "r²SCAN+SOC single point with band energies (8 atoms, 75 k-points, bands at 5 k-points): 19 s on 4 vCPUs (AMD EPYC).", "Gaussian-process model of a hybrid's correction to the bands, 5 runs: 1 to 4 s each on 4 vCPUs, summing to 10 s.", "HSE06+SOC single point with band energies, 4 runs (8 atoms, 16 k-points, light settings): from 1.9 min (bands at 20 k-points) to 2.4 min (bands at 28 k-points) on 16 vCPUs (AMD EPYC), summing to 8.5 min.", "BoltzTraP2, band interpolation and Boltzmann transport (8 atoms, 16 bands, 103 irreducible k-points): 6 s on 4 vCPUs (Intel Xeon).", "BoltzTraP2, band interpolation and search for valleys (8 atoms, 16 bands, 103 irreducible k-points): 3 s on 4 vCPUs (Intel Xeon).", "Together these used 2.6 vCPU-hours."]}}